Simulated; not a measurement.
{"formula": "NiSbAs", "space_group": "Pmn2_1", "property": "plasma frequency and Fermi velocity", "method": {"name": "r²SCAN", "program": "The DFT code and BoltzTraP2 26.3.1", "known_error": "In our tests on 28 metals, its plasma frequencies missed the measured ones by 13% in the median and were mostly too high, most of all in the magnets Fe and FeSn, at 1.7 and 2.6 times the measured."}, "notes": ["BoltzTraP2 interpolated the bands from 2070 irreducible k-points. The sums over the Fermi surface are at 300 K, without spin–orbit coupling. The plasma frequency is Drude's, unscreened. All electrons are taken to have one mean free path λ, which isn't calculated. Correlations that make electrons heavier are left out."], "structure": {"cell": {"a": 3.714, "b": 6.039, "c": 4.986}, "sites": [["Ni", "2a", 0, 0.2324, 0], ["Sb", "2a", 0, 0.6218, 0.1961], ["As", "2a", 0, 0.8906, 0.7718]], "relaxed_in": "r²SCAN", "starting_structure": "a calculated one from the Open Quantum Materials Database"}, "values": {"plasma_frequency_eV": 4.34, "rms_fermi_velocity_1e5_m_per_s": 5.56, "resistivity_times_mean_free_path_1e-16_ohm_m2": 15.8, "lowest_plasma_frequency_eV": 3.93, "highest_plasma_frequency_eV": 4.89, "resistivity_times_mean_free_path_along_best_axis_1e-16_ohm_m2": 13.6, "resistivity_times_mean_free_path_along_worst_axis_1e-16_ohm_m2": 17.8}, "ground_state": {"method": "r²SCAN", "program": "dft", "energy_above_hull_meV_per_atom": 16, "magnetic_order": "none"}, "notes_on_the_results": {"notes": ["The plasma frequency is 4.89 eV along a, 4.14 along c and 3.93 along b, with a root mean square of 4.34. On their own k-mesh, these sums have 0.43 states per eV and atom at the Fermi level.", "The resistivity times λ is 13.6 × 10⁻¹⁶ Ω m² along a, 16.7 along c and 17.8 along b, with a harmonic mean of 15.8.", "The remaining notes are on the crystal's structure and ground state.", "Another structure of this formula, one from Alexandria in space group Pmn2_1 too but with its atoms arranged differently, lies 5 meV per atom below the crystal."]}, "run_times": {"this_property": ["r²SCAN single point with band energies (6 atoms, 400 k-points, bands at 120 k-points): 31 s on 4 vCPUs (Intel Xeon).", "r²SCAN single point with band energies, 7 runs (6 atoms, 400 k-points): from 10 s (bands at 308 k-points) to 35 s (bands at 1,035 k-points) on 16 vCPUs (Intel Xeon), summing to 2.5 min.", "BoltzTraP2, band interpolation and Boltzmann transport, 4 runs (6 atoms, 6 bands): from 6 s (120 irreducible k-points) to 23 s (2,070 irreducible k-points) on 4 vCPUs (AMD EPYC), summing to 44 s.", "Together these used 45 vCPU-minutes."]}}